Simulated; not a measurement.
{"formula": "ScH2Br3", "space_group": "P6_3/mmc", "property": "spin–orbit splittings at the band edges", "method": {"name": "r²SCAN with spin–orbit coupling", "program": "dft", "known_error": "In our tests on 11 semiconductors with no atom heavier than tellurium, r²SCAN's split-off energies were typically 5% under the measured ones (in Carrier and Wei, arXiv:cond-mat/0403409), while its gaps are usually too narrow, and its spin splittings have had only one test against measurement (Sakano et al., arXiv:1205.3005)."}, "notes": ["The bands, and so the gap, were made self-consistent with spin–orbit coupling, with no atom moved.", "The crystal has an inversion, which with time reversal keeps every level twofold, so no band's spins are split.", "The remaining notes are on the crystal's structure and ground state.", "The gap of a halide in r²SCAN+rVV10 is typically 25 to 35% too narrow, by our tests."], "values": {"r²SCAN_gap_without_the_coupling_eV": 2.15, "r²SCAN_gap_with_the_coupling_eV": 2.15, "valence_top_at": "Γ", "conduction_bottom_at": "Γ", "valence_spin_splitting_meV": 0, "valence_spin_splitting_coefficient_α_eV_Å": 0, "conduction_spin_splitting_meV": 0, "conduction_spin_splitting_coefficient_α_eV_Å": 0}, "structure": {"cell": {"a": 7.414, "c": 6.611}, "sites": [["Sc", "2a", 0, 0, 0], ["H", "4f", "1/3", "2/3", 0.1937], ["Br", "6h", 0.8387, 0.6774, 0.25]], "relaxed_in": "r²SCAN+rVV10", "starting_structure": "a calculated one from the Alexandria database"}, "ground_state": {"method": "r²SCAN+rVV10", "program": "dft", "energy_above_hull_meV_per_atom": 55, "magnetic_order": "none"}, "notes_on_the_results": {"notes": ["Without the coupling, neither edge is a threefold level that lies clear of the other bands, so no split-off energy is given."]}, "run_times": {"this_property": ["r²SCAN single point, 2 runs (12 atoms): 12 s (36 k-points) and 16 s (150 k-points) on 4 vCPUs (Intel Xeon).", "r²SCAN single point with band energies, 2 runs (12 atoms, 36 k-points): 5 s (bands at 3 k-points) and 18 s (bands at 40 k-points) on 4 vCPUs (Intel Xeon).", "r²SCAN+SOC single point with band energies (12 atoms, 36 k-points, with a search for the band edges over many further k-points): 8 s on 16 vCPUs (Intel Xeon).", "Together these used 5.5 vCPU-minutes."]}}